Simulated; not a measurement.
{"formula": "Mg3RuPd2In3", "space_group": "P-62m", "property": "orbital make-up of the electronic states", "method": {"name": "r²SCAN, with Löwdin's projections of the states", "program": "our DFT code", "known_error": "In our tests on 61 crystals, our DFT code and VASP agreed within 0.05 eV on a centre and 1 point on a share nine times in ten, but another choice of orbitals often changes a share by 10 to 60% of itself, and typically moves a centre by 0.1 eV, or by 0.3 for an early metal's d and 0.7 for a metal's p."}, "notes": ["Our DFT code projects the states on free atoms' orbitals, made orthogonal by Löwdin's method, and our own script averages over energy, so counts and shares are approximate.", "A shell's centre is the mean energy of the middle 80% of its filled states, over all its element's atoms, and its marks are the means around their 10% and 90% points. Its count includes its share of the bonds, so a formally empty shell has one too.", "Energies are from the Fermi level, and states are counted down to −12 eV, or −17 for In 5s and In 5p. A shell may have gaps between its marks, so its centre is a mean and needn't be a level. Weight in a distant band can pull a mark far out, and the centre too.", "Densities of states are of both spins, and are converged to about 5%, except beside narrow peaks and in dips. Those at the Fermi level are averaged over about 0.1 eV, so beside a steep edge they take in its tail.", "The rest of the states lies in shells that aren't named, such as most elements' outer s, or in no orbital, as between the atoms. Most metals' empty p shells aren't projected on, so their neighbours' counts and shares take in part of that weight.", "These states are calculated without spin–orbit coupling, which would split In 5p."], "values": {"filled_shells": {"Ru 4d": {"electrons_per_atom": 7.7, "centre_eV": -1.71, "lower_mark_eV": -3.7, "upper_mark_eV": -0.6}, "Pd 4d": {"electrons_per_atom": 9.5, "centre_eV": -2.99, "lower_mark_eV": -4.0, "upper_mark_eV": -2.0}, "In 5s": {"electrons_per_atom": 1.3, "centre_eV": -5.87, "lower_mark_eV": -8.1, "upper_mark_eV": -1.8}, "In 5p": {"electrons_per_atom": 2.5, "centre_eV": -2.98, "lower_mark_eV": -6.2, "upper_mark_eV": -0.5}}, "states_at_the_fermi_level_per_eV_per_atom": 0.35, "mean_states_per_eV_per_atom_in_ranges_from_the_fermi_level": {"−1.5 to 0 eV": 0.58, "−0.3 to 0 eV": 0.37, "0 to 0.3 eV": 0.35, "0 to 1.5 eV": 0.35}, "shares_at_the_fermi_level_percent": {"In 5p": 43, "Ru 4d": 18, "Pd 4d": 9, "In 5s": 6, "the rest": 24}, "states_at_the_fermi_level_per_eV_per_atom_of_its_element": {"Ru 4d": 0.57, "Pd 4d": 0.14, "In 5s": 0.066, "In 5p": 0.45}}, "structure": {"cell": {"a": 7.643, "c": 3.292}, "sites": [["Mg", "3f", 0.3854, 0, 0], ["Ru", "1a", 0, 0, 0], ["Pd", "2d", "1/3", "2/3", 0.5], ["In", "3g", 0.7189, 0, 0.5]], "relaxed_in": "r²SCAN", "starting_structure": "a calculated one from the Alexandria database"}, "ground_state": {"method": "r²SCAN", "program": "our DFT code", "energy_above_hull_meV_per_atom": 64, "magnetic_order": "none"}, "notes_on_the_results": {"notes": ["Within 1.5 eV of the Fermi level the density of states, per eV and atom and averaged over about 0.1 eV, is highest (0.99) at −1.20 eV. It stays above half of that from −1.43 to −1.02 eV. Within 1.5 eV of the Fermi level it is lowest (0.24) at +0.95 eV."]}, "run_times": {"this_property": ["Our DFT code, r²SCAN single point with density of states (9 atoms, 396 k-points, 2,000-point k-mesh for the density of states): 24 s on 16 vCPUs (AMD EPYC)."]}}